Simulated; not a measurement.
{"formula": "SrHI3O9", "space_group": "P2_1/c", "property": "relaxed structure and ground state", "method": {"name": "PBEsol", "program": "VASP 6.6.1", "in_general": "The crystal is relaxed with density functional theory in VASP, a plane-wave PAW code, using PBEsol, a GGA functional, with spin. DFT starts from a learned potential's guess (PET-MAD or PET-OMat) where that lies near the starting structure, and from the starting structure too where the guess goes far. A few collinear magnetic orders are tried wherever a moment survives, and the relaxation keeps the starting symmetry unless such an order lowers it. All this is at 0 K, for perfectly ordered crystals, without zero-point energy, spin–orbit coupling, a Hubbard U or long-range dispersion forces. VASP gives the energies, forces and stresses, and our own optimiser moves the atoms and the cell, with the stress corrected for the finite cutoff."}, "structure": {"cell": {"a": 6.975, "b": 15.984, "c": 7.308, "beta": 93.1}, "sites": [["Sr", "4e", 0.2381, 0.0435, 0.3785], ["H", "4e", 0.0454, 0.6308, 0.8104], ["I", "4e", 0.1446, 0.2315, 0.0342], ["I", "4e", 0.2676, 0.5243, 0.3871], ["I", "4e", 0.3833, 0.6845, 0.8582], ["O", "4e", 0.1183, 0.5143, 0.1766], ["O", "4e", 0.1354, 0.1865, 0.2688], ["O", "4e", 0.1498, 0.1609, 0.6225], ["O", "4e", 0.1706, 0.0587, 0.0243], ["O", "4e", 0.1746, 0.6109, 0.7621], ["O", "4e", 0.2183, 0.7453, 0.4665], ["O", "4e", 0.4093, 0.2222, 0.0168], ["O", "4e", 0.4459, 0.6123, 0.0423], ["O", "4e", 0.4854, 0.0264, 0.8107]], "relaxed_in": "PBEsol", "starting_structure": "a calculated one from the Open Quantum Materials Database", "before_relaxation": {"space_group": "P2_1/c", "cell": {"a": 6.987, "b": 15.782, "c": 7.273, "beta": 93.35}, "sites": [["Sr", "4e", 0.2431, 0.0421, 0.3818], ["H", "4e", 0.044, 0.6308, 0.8079], ["I", "4e", 0.1469, 0.2299, 0.0326], ["I", "4e", 0.2676, 0.5269, 0.3857], ["I", "4e", 0.3812, 0.6879, 0.8569], ["O", "4e", 0.1152, 0.5178, 0.1747], ["O", "4e", 0.1366, 0.1853, 0.27], ["O", "4e", 0.1562, 0.1611, 0.6247], ["O", "4e", 0.1704, 0.0576, 0.0233], ["O", "4e", 0.1725, 0.6124, 0.7589], ["O", "4e", 0.215, 0.7399, 0.4627], ["O", "4e", 0.4126, 0.218, 0.0163], ["O", "4e", 0.4408, 0.6156, 0.046], ["O", "4e", 0.4823, 0.0265, 0.8063]]}}, "values": {"volume_Å3_per_atom": 14.53, "density_g_per_cm3": 5.01, "formation_energy_eV_per_atom": -0.959, "band_gap_eV": 3.05, "least_direct_gap_eV": 3.05, "magnetic_order": "none"}, "notes_on_the_results": {"notes": ["Relaxed SrHI₂O₆(IO₃): space group P2_1/c, 56 atoms in the primitive cell, 14.53 Å³ per atom, 5.01 g/cm³", "Neighbours: Sr has 9 O (8 at 2.50 to 2.68 and 1 at 3.09 Å) [1 more O at 3.53 Å]. H has 1 O at 1.04 Å, and faces 1 O at 1.55 Å (O–H···O 179°). I1 and I3 have 4 O (3 at 1.81 to 1.97 and 1 at 2.24 to 2.34 Å). I2 has 3 O (2 at 1.82 and 1 at 1.84 Å) [IO₃ trigonal pyramid]. O1 has 1 I at 1.82 Å and 2 Sr at 2.54 and 2.55 Å. O2 has 2 I at 1.86 and 2.34 Å and 1 Sr at 2.51 Å. O3 has 1 H at 1.55 Å on another atom, 1 I at 1.84 Å and 1 Sr at 2.68 Å. O4 and O9 have 1 I at 1.82 to 1.84 Å and 1 Sr at 2.62 to 2.68 Å. O5 has 1 H at 1.04 Å, 1 I at 1.97 Å and 1 Sr at 2.64 Å. O6 has 1 I at 1.82 Å. O7 has 2 I at 1.86 and 2.24 Å (123° apart). O8 has 1 I at 1.81 Å and 2 Sr at 2.50 and 3.09 Å.", "Formation energy: −0.959 eV per atom, from fcc Sr (space group Fm-3m), H₂ molecules, solid I₂ (space group Cmce) and O₂ molecules.", "Magnetism: no moments survive from a start with parallel spins.", "Band gap (PBEsol): 3.05 eV, direct, at the zone-boundary point k = (0.5, 0, 0). Here k is in the reciprocal axes of the conventional cell."]}, "run_times": {"this_calculation": ["The learned potential PET-MAD, first guess at the structure, which DFT may not use (56 atoms): 27 s on 4 vCPUs (AMD EPYC).", "VASP, PBEsol single point, 2 runs (56 atoms): 7.5 min (8 k-points, spin-polarised, light settings) and 10 min (24 k-points) on 32 vCPUs (AMD EPYC).", "The learned potential PET-OMat, finite-difference Hessian to precondition DFT's relaxation (56 atoms): 29 s on 4 vCPUs (AMD EPYC).", "VASP, PBEsol relaxation (56 atoms, 8 k-points, 5 steps): 17 min on 32 vCPUs (AMD EPYC).", "VASP, PBEsol single point with band energies (56 atoms, 16 k-points, bands at 61 k-points): 27 min on 32 vCPUs (AMD EPYC).", "Together these used 33 vCPU-hours."]}}